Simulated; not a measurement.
{"formula": "Cd6RhO8", "space_group": "Fm-3m", "property": "relaxed structure and formation energy", "method": {"name": "r²SCAN", "program": "dft", "known_error": "On oxides and halides in our tests, it missed measured formation enthalpies by 0.07 eV per atom and volumes by 1% on average. Its competing phases and elements may have used any of our builds. Put on one zero, their energies agreed within 0.13 meV per atom in nine of ten, but about one magnetic run in fifty ended in another state."}, "notes": ["A learned potential took the relaxation's first steps, and DFT finished it. No distortion of lower symmetry was looked for, except any that an order of spins or orbitals brings, so the crystal may be unstable against one.", "The hull is built from a list of measured and predicted phases of these elements, in the same method. Most of those were relaxed by a learned potential and then loosely by DFT, which in a few left the potential's cell as it was.", "In our tests the cohesive energies of 22 transition metals missed by 0.4 eV per atom on average, and a compound carries its elements' errors in proportion.", "The states at the Fermi level are averaged over about 0.1 eV.", "A label such as O1 counts that element's sites, in the structure's order.", "The formation energy is relative to hcp Cd, fcc Rh and O₂ molecules.", "Our list of phases has no other structure of this formula, so none was compared.", "Without a U, r²SCAN can turn an insulating oxide or halide with moments into a metal.", "The calculation leaves out spin–orbit coupling, which is strong on Rh, and can change or remove the moments, and with them the order and any gap.", "r²SCAN can give a metal moments that are too large, or that the real one lacks, and can choose the wrong order."], "structure": {"cell": {"a": 9.31}, "sites": [["Cd", "24d", 0, 0.25, 0.25], ["Rh", "4a", 0, 0, 0], ["O", "8c", 0.25, 0.25, 0.25], ["O", "24e", 0.2165, 0, 0]], "relaxed_in": "r²SCAN", "before_relaxation": {"source": "a calculated one from the Open Quantum Materials Database", "space_group": "Fm-3m", "cell": {"a": 9.339}, "sites": [["Cd", "24d", 0, 0.25, 0.25], ["Rh", "4a", 0, 0, 0], ["O", "8c", 0.25, 0.25, 0.25], ["O", "24e", 0.2175, 0, 0]]}}, "values": {"formation_energy_eV_per_atom": -1.166, "energy_above_hull_meV_per_atom": 30, "cohesive_energy_eV_per_atom": 3.47, "band_gap_eV": 0.0, "states_at_fermi_level_per_eV_per_atom": 0.22, "unenhanced_sommerfeld_coefficient_mJ_per_K2_per_mol_of_atoms": 0.52, "density_g_per_cm3": 7.45, "volume_Å3_per_atom": 13.45, "magnetic_order": "ferromagnetic", "kind_of_order_is_decided_in_this_method": true, "net_moment_μB_per_formula_unit": 1.0, "dimensions_of_bonding": 3, "is_polar": false, "nearest_neighbours_Å": {"Rh–O": 2.02, "Cd–O": 2.33}, "neighbours": {"Cd": "6 O (2 at 2.33 and 4 at 2.35 Å) [CdO₆ octahedron, angles 75 to 105°]", "Rh": "6 O at 2.02 Å [RhO₆ octahedron]", "O1": "6 Cd at 2.33 Å", "O2": "1 Rh at 2.02 Å and 4 Cd at 2.35 Å"}, "shortest_distances_of_other_pairs_Å": {"Cd–Cd": 3.29, "Cd–Rh": 3.29}, "lowest_mixture_of_other_formulas": [{"formula": "CdO", "space_group": "Fm-3m", "share_of_atoms": 0.8, "formation_energy_eV_per_atom": -1.257, "structure_is_from": "the Materials Project"}, {"formula": "RhO2", "space_group": "P4_2/mnm", "share_of_atoms": 0.2, "formation_energy_eV_per_atom": -0.956, "structure_is_from": "the Materials Project"}], "energy_above_that_mixture_meV_per_atom": 30}, "notes_on_the_results": {"notes": ["Through its 6 O, Cd shares edges with 8 Cd and 2 Rh, and corners with 6 Cd (Cd–O–Cd 165 to 180°). Through its 6 O, Rh shares edges with 12 Cd.", "The relaxed crystal is itself among the listed phases, one from OQMD.", "A distortion to a lower symmetry shifts atoms by up to 0.03 Å, which is averaged out in the structure that is given. Before that averaging, Rh has 6 O (4 at 2.00 and 2 at 2.04 Å)."]}, "run_times": {"relaxation_and_ground_state": ["The learned potential PET-MAD, first guess at the structure, which DFT may not use (15 atoms): 14 s on 4 vCPUs (AMD EPYC).", "r²SCAN single point, 12 runs (15 atoms): from 9 s (5×5×5 k-mesh, light settings) to 34 s (432 k-points, spin-polarised) on 4 vCPUs (Intel Xeon), summing to 3.5 min.", "r²SCAN single point, 9 runs (spin-polarised): from 12 s (30 atoms, 64 k-points, light settings) to 3.1 min (60 atoms, 128 k-points) on 16 vCPUs (Intel Xeon), summing to 7.3 min.", "r²SCAN relaxation, 6 runs (spin-polarised): from 12 s (15 atoms, 6×6×6 k-mesh, 5 steps) to 2.7 min (60 atoms, 50 k-points, 7 steps) on 16 vCPUs (Intel Xeon), summing to 4.8 min.", "r²SCAN single point with band energies, 2 runs (15 atoms, 432 k-points, spin-polarised): 17 s (bands at 3 k-points) and 30 s (bands at 106 k-points) on 16 vCPUs (Intel Xeon).", "Together these used 3.7 vCPU-hours."]}}